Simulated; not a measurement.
{"formula": "In2Se2S", "space_group": "I4_1md", "property": "second-order optical susceptibility", "method": {"name": "r²SCAN perturbation theory to third order, for the electrons at low frequency with the ions held, on the structure from r²SCAN+rVV10", "program": "The DFT code, with our own scripts for the figures over directions", "known_error": "In our tests on 17 crystals with gaps over 1.5 eV in r²SCAN, a main entry was typically 15% from the one measured with infrared light and at worst 3 times it, in NaNO₂, and small entries were far rougher."}, "notes": ["The response has local fields but no excitons, and keeps r²SCAN's own gap, which is about 1.9 eV on its k-mesh, though a mesh can miss the band edges.", "d is half of χ⁽²⁾, in Voigt's notation with x, y and z along a, b and c. Symmetry, and Kleinman's at low frequency, gives the entries that aren't listed, and all change sign in the inverted crystal.", "A powder's d is Kurtz and Perry's root mean square over orientations, which ignores phase matching. The largest d is a size, without its sign.", "The remaining notes are on the crystal's structure and ground state.", "The gap in r²SCAN+rVV10 is typically 20 to 30% too narrow, by our tests."], "structure": {"cell": {"a": 7.421, "c": 11.952}, "sites": [["In", "8b", 0, 0.2388, 0], ["Se", "8b", 0, 0.24, 0.2171], ["S", "4a", 0, 0, 0.6297]], "relaxed_in": "r²SCAN+rVV10", "starting_structure": "a calculated one from the Alexandria database"}, "values": {"powder_d_pm_per_V": 5.37, "largest_d_with_pump_and_harmonic_polarised_alike_pm_per_V": 10.6, "light_polarised_for_that_d": "along c", "d_pm_per_V": {"d33": 10.6, "d31": -4.63}, "refractive_indices_for_light_polarised": {"across c": 2.235, "along c": 2.188}, "miller_ratio_pm_per_V": 0.089}, "ground_state": {"method": "r²SCAN+rVV10", "program": "dft", "energy_above_hull_meV_per_atom": 86, "magnetic_order": "none"}, "notes_on_the_results": {"notes": ["Miller's ratio is the powder's d over the cube of the mean linear susceptibility. The run bounds its own numerical error at 0.01 pm/V in an entry of d."]}, "run_times": {"this_property": ["r²SCAN DFPT Raman tensors and χ⁽²⁾ with their ground state (10 atoms, 3×3×3 k-mesh, 6×6×6 k-mesh for the density and further k-points of its own for the field's response): 3.5 min on 16 vCPUs (AMD EPYC)."]}}